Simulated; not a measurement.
{"step": "the O vacancy + H₂ → 2 H on its cations", "site": "a vacancy of O", "place": "1.9 Å into the amorphous Al₂O₃ from interface 1, amorphous InGaZn₄O₇ under amorphous Al₂O₃", "stack": "amorphous Al₂O₃ on amorphous InGaZn₄O₇", "series": ["the reactions of one O vacancy (at O101, a vacancy of O) in a stack of amorphous Al₂O₃ on amorphous InGaZn₄O₇, by the reagent", "the step the O vacancy + H₂ → 2 H on its cations, at the O vacancy of amorphous Al₂O₃ in a stack of amorphous Al₂O₃ on amorphous InGaZn₄O₇, by its depth at interface 1, amorphous InGaZn₄O₇ under amorphous Al₂O₃"], "model": "The clean cell has 273 atoms and is 11.0 × 11.0 Å in the plane. It repeats 14 Å of amorphous InGaZn₄O₇ and 11 Å of amorphous Al₂O₃, with no vacuum. The periodic stack has 14 Å of amorphous InGaZn₄O₇ and 11 Å of amorphous Al₂O₃, with two abrupt interfaces and no hydrogen. Both glasses were melted and quenched together, with walls to keep their cations from mixing, on the learned potential NEP89, and then annealed on the learned potential PET-MAD, while a restraint kept the layers from polarising along the normal. This one was chosen from 10 that r²SCAN relaxed, by their energies, gaps, built-in fields and odd coordinations. r²SCAN aged it by keeping whichever of 490 local disturbances lowered it, and relaxed its atoms and its period at a fixed area. The disorder of so small a cell leaves a built-in field of about 0.6 V/nm in the amorphous Al₂O₃, in r²SCAN. It is one model of many possible local structures.", "method": "Plane-wave PAW DFT in our DFT code, with waves that fade out about a cutoff of 510 eV and end at 561, the one k-point (¼, ¼, ¼) and 0.01 eV of Gaussian smearing. A model of springs sketched routes for this step, with its possible partners and the sides from which they meet. PET-MAD and another learned potential followed those, and proposed 5 routes. The meta-GGA r²SCAN took a single point at each one's top, and relaxed the ends of each, with all atoms free in a fixed lattice. It ran a climbing-image nudged elastic band of five inner images on 2 of them, and the one with about the lowest top is given, with a preference for the named bonds and for low ends. That path dipped under an end, so it was run again from the dip. The values in the screened hybrid HSE06, the double range-separated hybrid HISS, r²SCAN+rVV10 and the GGA RPBE are single points on r²SCAN's structures. The periodic images of each stage's fitted dipole are removed by this study's own model of layered dielectrics. Every functional's start, top and end were solved with a search for lower electronic states. This is one step at one site of one model, and another mechanism can be lower. The energies have no vibrations, tunnelling or temperature.", "known_errors": "Against 10 measured activation energies of H₂'s reaction with dangling bonds and of the H's loss, with zero-point terms, HSE06 was 0.35 eV off on average (16% of their size). That missed our marks, but beat predicting no change between like cases. The others' mean misses were: HISS 0.36 eV (17%), r²SCAN 0.39 eV (18%). At the Si and Ge of a channel, its barriers counted from H₂ in the gas were on average 0.33 eV too low (21%), and its energies to free an H atom 0.48 eV too high (18%). Some of the measured barriers count from H₂ dissolved in the oxide, which could move that first error by 0.1 eV (6%) either way. Those are all in Si, SiGe, SiC or SiO₂, and no other material's, passivant's or step's energy was checked. In 162 cases drawn at random, a wider search from another seed found a top over 0.1 eV lower in r²SCAN for 11, by up to 1.05 eV (65% of its barrier). In 124 cases, VASP's r²SCAN barrier on the same structures differed by 0.01 eV on average (0.9%).", "notes": ["The hybrids' values are single points on r²SCAN's path.", "In HSE06, HISS, r²SCAN, r²SCAN+rVV10 and RPBE the start has two electrons in the stack's own bands, or on atoms further from the site. Its energy then may depend on this thin cell, so no barrier or reaction energy uses it.", "In HSE06, HISS, r²SCAN, r²SCAN+rVV10 and RPBE the top has an electron in the stack's own bands, or on atoms further from the site. Its energy then may depend on this thin cell, so no barrier or reaction energy uses it."], "conventions": "The reaction energy is the end's less the start's. Each is this route's own local minimum, with the reactants or the products side by side, and their lowest form can lie well under it. Atoms keep their numbers in the clean stack, but for added ones and the site's own H, which follow those, and z runs across the layers. Each near atom is given in one periodic image, so a bond may cross the cell's edge. An IAO charge is an atom's charge in our DFT code's intrinsic atomic orbitals.", "bonds_in_r²SCAN": {"broken": ["Zn38–O77", "O87–Al192", "H274–H275"], "formed": ["Ga3–O77", "Ga9–O104", "Zn38–O261", "Zn38–O269", "Zn63–O142", "O70–Al164", "Al186–H275", "Al192–H274", "Al192–H275"]}, "paths": {"r²SCAN": {"note": "These energies are of the electronic state that the band followed. With the atoms unmoved, the search for lower states lowered the top by 0.33 eV. Only the start, top and end were searched.", "distance_along_it_angstrom": [0.0, 0.57, 1.13, 1.74, 2.57, 3.42, 4.26], "uncorrected_energy_eV": [0.0], "lengths_angstrom": {"Ga3–O77": [2.51, 2.42, 2.35, 2.29, 2.18, 2.07, 2.04], "Ga9–O104": [2.72, 2.65, 2.63, 2.59, 2.46, 2.18, 2.15], "Zn38–O77": [2.11, 2.14, 2.18, 2.23, 2.38, 2.76, 2.95], "Zn38–O261": [3.21, 3.08, 2.88, 2.69, 2.34, 2.25, 2.23], "Zn38–O269": [3.28, 3.19, 3.11, 3.06, 2.91, 2.43, 2.29], "Zn63–O142": [2.67, 2.45, 2.39, 2.33, 2.29, 2.29, 2.28], "O70–Al164": [2.59, 2.31, 2.14, 2.09, 2.03, 2.04, 2.1], "O87–Al192": [1.82, 1.82, 1.81, 1.93, 2.0, 2.37, 3.0], "Al144–H275": [2.48, 2.43, 2.49, 2.57, 2.81, 2.8, 2.76], "Al146–H274": [2.57, 2.58, 2.66, 2.58, 2.28, 2.0, 2.38], "Al149–H274": [2.4, 2.41, 2.24, 1.92, 1.84, 2.1, 1.97], "Al186–H275": [2.72, 2.56, 2.29, 1.91, 1.73, 1.76, 1.71], "Al192–H274": [2.18, 2.2, 2.41, 2.53, 2.64, 2.22, 1.73], "Al192–H275": [2.36, 2.34, 2.15, 1.85, 1.73, 1.7, 1.69], "H274–H275": [0.75, 0.75, 0.74, 1.25, 1.94, 2.05, 2.09]}}}, "hydrogen's_vibrations_in_r²SCAN": {"moving_atoms_with_all_others_held": ["H274", "H275"], "harmonic_modes_per_cm": {"start": [446, 503, 620, 732, 953, 4196], "top": ["338i", 643, 855, 872, 1003, 1215], "end": [738, 971, 1005, 1433, 1548, 1691]}, "zero_point_energy_to_add_eV": {"barrier": {"H": -0.177, "D": -0.126}, "reverse_barrier": {"H": -0.173, "D": -0.123}, "reaction_energy": {"H": -0.004, "D": -0.003}}}, "electrons_in_HSE06": {"gap of amorphous InGaZn₄O₇, eV": 2.47, "start": {"iao_charges": {"H274": 0.0, "H275": 0.1, "Al192": 1.28, "Al144": 1.22, "Al146": 1.25, "Al149": 1.31}}, "top": {"iao_charges": {"H274": -0.08, "H275": -0.13, "Al192": 1.21, "Al144": 1.17, "Al146": 1.26, "Al149": 1.25}, "hirshfeld_spins": {"H274": -0.23, "H275": -0.16, "Al186": -0.08, "Al149": -0.08}}, "end": {"iao_charges": {"H274": -0.28, "H275": -0.22, "Al192": 1.08, "Al144": 1.21, "Al146": 1.24, "Al149": 1.27}, "localised orbitals over the valence edge of amorphous InGaZn₄O₇": [{"eV": 0.52, "spin": "both", "filling": 1.0, "largest_shares": {"H274": 0.27, "H275": 0.24, "O261": 0.12, "O257": 0.06}}]}}, "ends_in_r²SCAN": {"start": [{"atom": "H274", "bonds_angstrom": {"H275": 0.753}}, {"atom": "H275", "bonds_angstrom": {"H274": 0.753}}, {"atom": "Al192", "bonds_angstrom": {"O269": 1.731, "O261": 1.742, "O234": 1.81, "O87": 1.815}, "bond_angles_degrees": [89.2, 98.9, 114.2, 114.7, 117.5, 118.1]}, {"atom": "Al144", "bonds_angstrom": {"O222": 1.814, "O216": 1.817, "O228": 1.836, "O273": 1.868, "O255": 1.927}}, {"atom": "Al146", "bonds_angstrom": {"O245": 1.767, "O255": 1.783, "O269": 1.798, "O78": 1.821}, "bond_angles_degrees": [98.8, 105.5, 108.4, 109.8, 117.0, 117.1]}, {"atom": "Al149", "bonds_angstrom": {"O232": 1.762, "O262": 1.77, "O228": 1.789, "O216": 1.872, "O257": 2.133}}], "end": [{"atom": "H274", "bonds_angstrom": {"Al192": 1.731}}, {"atom": "H275", "bonds_angstrom": {"Al192": 1.688, "Al186": 1.715}, "bond_angles_degrees": [100.5]}, {"atom": "Al192", "bonds_angstrom": {"H275": 1.688, "H274": 1.731, "O234": 1.811, "O269": 1.856, "O261": 1.868}}, {"atom": "Al144", "bonds_angstrom": {"O216": 1.797, "O222": 1.851, "O228": 1.86, "O273": 1.869, "O255": 1.922}}, {"atom": "Al146", "bonds_angstrom": {"O245": 1.755, "O255": 1.768, "O269": 1.816, "O78": 1.864}, "bond_angles_degrees": [102.6, 102.7, 106.8, 107.0, 116.7, 119.2]}, {"atom": "Al149", "bonds_angstrom": {"O262": 1.783, "O232": 1.813, "O228": 1.818, "O216": 1.882, "O257": 2.129}}]}, "near_atoms_in_r²SCAN_angstrom": {"start": {"H275": [0.55, 0.31, 0.36], "H274": [0.69, 0.55, -0.34], "Al192": [-1.29, 1.38, -0.67], "Al186": [-1.1, -1.71, -0.41], "O261": [-1.81, -0.1, 0.1], "O273": [0.62, -2.29, -0.24], "O269": [-0.39, 1.24, -2.14], "Al144": [2.23, -1.35, -0.37], "O234": [-0.68, 2.64, 0.48], "O216": [2.09, -0.85, 1.38], "Al149": [2.69, 0.88, 0.96], "O104": [-1.15, -1.58, -2.11], "O262": [1.5, 1.58, 2.06], "O255": [1.72, -0.97, -2.18], "Al146": [1.1, 0.55, -2.88], "O230": [-2.07, -2.62, 0.68], "Al161": [0.94, 3.02, 1.25], "O207": [0.2, -0.3, 3.5], "O228": [3.35, 0.09, -0.51], "O257": [2.15, 2.69, -0.03], "O256": [0.18, -2.67, 2.39], "Zn24": [0.52, -2.79, -2.43], "Al164": [-3.33, -0.28, 1.06], "O87": [-2.89, 2.24, -0.72], "Al179": [0.7, -3.6, 0.99], "Zn38": [-2.72, -0.95, -2.86], "O245": [2.14, 1.97, -2.76], "Al148": [-2.25, 3.48, 0.46], "Al163": [1.92, 3.33, -1.65], "Zn48": [-0.85, 3.06, -2.95], "O222": [3.74, -2.36, -0.33], "O232": [4.17, 0.91, 1.92], "O78": [0.76, 0.18, -4.63], "Zn34": [3.24, -2.13, -2.86], "Al168": [4.97, -0.81, -0.53], "O70": [-5.19, 0.82, -0.38], "Ga9": [-1.78, -3.79, -3.56], "O142": [-2.58, 2.9, -3.71], "O77": [-3.4, -2.87, -3.41], "Al194": [-5.47, 1.85, 1.22], "Ga3": [-3.52, -1.85, -5.71], "Zn63": [-1.09, 4.41, -5.33]}, "top, those over 0.1 Å from the start": {"H275": [0.0, 0.0, 0.0], "H274": [1.15, 0.42, -0.25], "Al192": [-1.22, 1.24, -0.62], "Al186": [-1.05, -1.54, -0.39], "O261": [-2.27, -0.12, -0.23], "Al144": [2.21, -1.25, -0.39], "O216": [2.22, -0.9, 1.39], "O230": [-1.98, -2.59, 0.64], "O228": [3.48, 0.11, -0.53], "O257": [2.23, 2.77, -0.01], "Al164": [-3.6, -0.18, 0.93], "O87": [-2.81, 2.31, -0.79], "Zn38": [-2.63, -0.84, -2.8], "O222": [3.7, -2.37, -0.43], "Zn34": [3.29, -2.19, -2.78], "O70": [-5.02, 0.77, -0.29], "O142": [-2.48, 3.0, -3.88], "O77": [-3.37, -2.82, -3.51], "Ga3": [-3.48, -1.88, -5.6], "Zn63": [-1.14, 4.36, -5.22]}, "end, those over 0.1 Å from the start": {"H275": [-0.26, -0.49, 0.53], "H274": [1.12, 0.74, -0.46], "Al192": [-0.6, 0.9, -0.36], "O261": [-2.22, -0.04, -0.41], "O273": [0.7, -2.41, -0.38], "O269": [-0.52, 0.99, -2.22], "O234": [-0.64, 2.49, 0.49], "Al149": [2.6, 0.91, 0.83], "O104": [-1.28, -1.9, -2.16], "O255": [1.77, -1.03, -2.29], "O228": [3.42, 0.1, -0.58], "O257": [2.26, 2.84, 0.01], "Zn24": [0.64, -2.9, -2.39], "Al164": [-3.55, -0.14, 0.79], "O87": [-3.11, 2.5, -0.79], "Zn38": [-2.32, -0.37, -2.61], "Al148": [-2.19, 3.38, 0.36], "Zn48": [-0.91, 2.88, -2.81], "O232": [4.09, 0.96, 1.87], "O70": [-5.09, 0.75, -0.34], "Ga9": [-1.72, -3.59, -3.42], "O142": [-2.48, 3.02, -3.9], "O77": [-3.44, -2.89, -3.64], "Ga3": [-3.45, -1.9, -5.43], "Zn63": [-1.11, 4.44, -5.06]}}, "other_routes_in_r²SCAN": ["Its top lies 0.00 eV over the given one's."], "run_times": ["r²SCAN relaxation in our DFT code (273 atoms): 41 s on 16 vCPUs (AMD EPYC).", "r²SCAN single point with a search for lower states in our DFT code, 5 runs (272 to 274 atoms): 156 to 968 s each on 16 vCPUs (AMD EPYC, Intel Xeon).", "sketches of the reaction's routes from a model of springs: 5 s on 2 vCPUs (AMD EPYC).", "searches for saddles and their ends with a learned potential, and not DFT (274 atoms): 95 s on one shared H100.", "r²SCAN single point in our DFT code, 5 runs (274 atoms): 40 to 136 s each on 16 vCPUs (AMD EPYC, Intel Xeon).", "r²SCAN relaxation of a reaction's end in our DFT code, 13 runs (272 to 274 atoms): 107 to 322 s each on 16 vCPUs (AMD EPYC, Intel Xeon).", "search of the reaction's routes with the learned potential PET-MAD (274 atoms): 1,079 s on 16 vCPUs (AMD EPYC).", "r²SCAN elastic band in our DFT code, 3 runs (274 atoms): 1,936 to 2,210 s each on 16 vCPUs (AMD EPYC).", "HSE06 single point with a search for lower states in our DFT code, 4 runs (272 to 274 atoms): 39 to 73 s each on one H200.", "HSE06 single point with a search for lower states in our DFT code (274 atoms): 44 s on one H100.", "HISS single point with a search for lower states in our DFT code, 5 runs (272 to 274 atoms): 50 to 114 s each on one H200.", "RPBE single point with a search for lower states in our DFT code, 5 runs (272 to 274 atoms): 134 to 527 s each on 16 vCPUs (AMD EPYC, Intel Xeon).", "r²SCAN+rVV10 single point with a search for lower states in our DFT code, 5 runs (272 to 274 atoms): 199 to 478 s each on 16 vCPUs (AMD EPYC, Intel Xeon).", "r²SCAN displacements of hydrogen in our DFT code, 3 runs (274 atoms): 501 to 640 s each on 16 vCPUs (AMD EPYC)."]}